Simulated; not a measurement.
{"formula": "TaS2", "space_group": "R-3m", "property": "phonon-limited electrical resistivity", "method": {"name": "An attempt at harmonic phonons and their coupling to the electrons by linear response in PBEsol, with spin–orbit coupling", "program": "dft", "known_error": "In our tests on 16 heavy metals it gave 0.6 to 1.3 times the measured resistivities, and typically 0.85 times."}, "notes": ["The second relaxation and the linear response have no dispersion forces.", "The second relaxation has no spin–orbit coupling.", "It's in PBEsol since we don't run r²SCAN's linear response with spin–orbit coupling."], "values": {"resistivity_300K_microohm_cm": null}, "structure": {"cell": {"a": 3.364, "c": 18.243}, "sites": [["Ta", "3a", 0, 0, 0], ["S", "6c", 0, 0, 0.25]], "relaxed_in": "r²SCAN+rVV10", "starting_structure": "a calculated one from the Materials Project"}, "ground_state": {"method": "r²SCAN+rVV10", "program": "dft", "energy_above_hull_meV_per_atom": 28, "magnetic_order": "none"}, "notes_on_the_results": {"notes": ["No value is given. In PBEsol it has an imaginary harmonic phonon, of 6.4i meV at q = (0.25, 0, 1) in the reciprocal axes of the cell that is given. The crystal may distort, or be held by its atoms' own motion, or the functional may be wrong. In that phonon, Ta has 66% of the atoms' mean square displacement and S 34%. That displacement is 72% in the plane of a and b and 28% along c. Of the mean square motion between Ta and its nearest neighbours (S), 9% is along the bonds and the rest across them. There were 2 runs, in which the phonons' mesh, the k-points and the Fermi surface's mesh stood for supercells of the following widths. At 12, 35 and 115 Å, some phonons came out imaginary between the calculated wavevectors. At 13, 40 and 120 Å, a calculated phonon was imaginary, at 6.4i meV. For the linear response, the crystal was first relaxed again in PBEsol, where its volume is 1.6% smaller and its cell's proportions change by 2%.", "The remaining notes are on the crystal's structure and ground state.", "The crystal lies 28 meV per atom above another structure of this formula, a measured one (COD 9007815) in space group P6_3/mmc."]}, "run_times": {"this_property": ["PBEsol single point (3 atoms, 196 k-points): 4 s on 4 vCPUs (AMD EPYC).", "PBEsol relaxation, 2 runs (3 atoms): 10 s (722 k-points, 8 steps) and 14 s (4,000 k-points, 7 steps) on 4 vCPUs (AMD EPYC).", "PBEsol+SOC DFPT electron–phonon coupling with its ground state, Boltzmann resistivity and Eliashberg equations, completed despite an imaginary phonon (3 atoms, 972 k-points, 36-point q-mesh, 36,000-point fine k- and q-mesh): 53 min on 60 vCPUs (Intel Xeon).", "PBEsol+SOC DFPT electron–phonon coupling with its ground state, Boltzmann resistivity and Eliashberg equations, stopped early after an imaginary phonon (3 atoms, 864 k-points, 32-point q-mesh): 73 s on 60 vCPUs (Intel Xeon).", "Together these used 54 vCPU-hours."]}}